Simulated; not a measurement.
{"formula": "GdAl2", "space_group": "Fd-3m", "property": "relaxed structure and ground state", "method": {"name": "r²SCAN0", "program": "dft", "in_general": "The crystal is relaxed with density functional theory in a plane-wave PAW code, using r²SCAN0, a hybrid of r²SCAN with a quarter of exact exchange, with spin. DFT starts from a learned potential's guess (PET-MAD or PET-OMat) where that lies near the starting structure, and from the starting structure too where the guess goes far. A few collinear magnetic orders are tried wherever a moment survives, and the relaxation keeps the starting symmetry unless such an order lowers it. All this is at 0 K, for perfectly ordered crystals, without zero-point energy, spin–orbit coupling, a Hubbard U or long-range dispersion forces. Here r²SCAN relaxes each crystal first and searches its magnetic orders. r²SCAN0 then relaxes it again on a coarser k-mesh, and its energy is corrected to the usual mesh by the change that r²SCAN shows between the two. In HSE06, where we tested it, that leaves an error of about 2 meV per atom in an insulator, and up to 20 in a metal. Where both functionals give a crystal no moments and a gap of over 0.15 eV, and r²SCAN shows that the coarser mesh displaces its structure, that is corrected in the same way."}, "notes": ["r²SCAN0 began from r²SCAN's result, and ran on a coarser k-mesh. Its energy is corrected to the usual mesh by the change that r²SCAN shows between the two, which in a metal leaves it uncertain by 5 to 20 meV per atom."], "values": {"volume_Å3_per_atom": 20.58, "density_g_per_cm3": 5.68, "formation_energy_eV_per_atom": -0.583, "band_gap_eV": 0.0, "magnetic_order": "antiferromagnetic", "net_spin_moment_μB_per_formula_unit": 0.0, "largest_atomic_spin_moment_μB": 7.36}, "structure": {"origin_choice": 2, "cell": {"a": 7.905}, "sites": [["Gd", "8a", 0.125, 0.125, 0.125], ["Al", "16d", 0.5, 0.5, 0.5]], "relaxed_in": "r²SCAN0", "starting_structure": "a calculated one from the Materials Project", "before_relaxation": {"space_group": "Fd-3m", "origin_choice": 2, "cell": {"a": 7.884}, "sites": [["Gd", "8a", 0.125, 0.125, 0.125], ["Al", "16d", 0.5, 0.5, 0.5]]}}, "notes_on_the_results": {"notes": ["Relaxed GdAl₂: space group Fd-3m, 6 atoms in the primitive cell, 20.58 Å³ per atom, 5.68 g/cm³", "Neighbours: Gd has 12 Al at 3.28 Å and 4 Gd at 3.42 Å. Al has 6 Al at 2.79 Å and 6 Gd at 3.28 Å [icosahedron].", "Formation energy: −0.583 eV per atom, from hcp Gd (space group P6_3/mmc, antiferromagnetic in the lowest state that our search found in r²SCAN0, unlike the real metal) and fcc Al (space group Fm-3m).", "Magnetism: antiferromagnetic, with no net moment. Spins are opposed in 1/4 of the Gd–Gd pairs at 3.42 Å. The spins form (111) layers 1.1 to 3.4 Å apart, two up and two down. The moments within atomic spheres, whose radii are about 0.4 of each atom's shortest bond and so grow with it, are Gd ±7.36; Al ±0.06 and 0.00 μB. r²SCAN searched the magnetic orders from six collinear starts, and its best with opposed spins was then relaxed in r²SCAN0, as were parallel spins. In r²SCAN0 it lies 6.1 meV per Gd below them, give or take 60 on these k-meshes, which is too little to rank them. In r²SCAN itself, the best order with opposed spins lies 21 meV per Gd above parallel spins.", "This order strains the crystal by up to 0.3% and shifts atoms by up to 0.02 Å, which is averaged out in the structure above.", "r²SCAN had relaxed the crystal to 20.46 Å³ per atom.", "Band gap (r²SCAN0): none, so it is a metal."]}, "run_times": {"this_calculation": ["r²SCAN single point, 10 runs (spin-polarised): from 6 s (6 atoms, 128 k-points) to 21 s (6 atoms, 1,024 k-points) on 4 vCPUs (AMD EPYC), summing to 1.9 min.", "r²SCAN single point, 7 runs (spin-polarised): from 4 s (12 atoms, 256 k-points, light settings) to 34 s (24 atoms, 256 k-points) on 16 vCPUs, summing to 76 s.", "r²SCAN relaxation (6 atoms, 7×7×7 k-mesh, spin-polarised, 4 steps): 17 s on 4 vCPUs (AMD EPYC).", "r²SCAN relaxation, 2 runs (spin-polarised): 8 s (12 atoms, 196 k-points, 5 steps) and 18 s (24 atoms, 90 k-points, 4 steps) on 16 vCPUs (AMD EPYC).", "r²SCAN0 single point, 4 runs (spin-polarised): from 28 s (6 atoms, 128 k-points) to 2.4 min (12 atoms, 64 k-points) on 16 vCPUs (AMD EPYC), summing to 5.5 min.", "PBEsol+U single point, 4 runs (spin-polarised): from 7 s (6 atoms, 3×3×3 k-mesh) to 9 s (12 atoms, 16 k-points) on 4 vCPUs (AMD EPYC), summing to 32 s.", "PBEsol+U search for the lowest filling of the orbitals, 2 runs (spin-polarised, light settings): 5 s (6 atoms, 3×3×3 k-mesh) and 23 s (12 atoms, 16 k-points) on 4 vCPUs (AMD EPYC).", "r²SCAN0 relaxation, 2 runs (spin-polarised): 40 s (6 atoms, 128 k-points, 2 steps) and 4.7 min (12 atoms, 64 k-points, 4 steps) on 16 vCPUs (AMD EPYC).", "Together these used 3.6 vCPU-hours."]}}